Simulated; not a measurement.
{"formula": "TiTaN2", "space_group": "P4/mmm", "property": "dilute substitutional solute", "of": {"solute": "Si"}, "method": {"name": "r²SCAN supercell, relaxed in a fixed cell and corrected for its strain", "program": "dft", "known_error": "In pure non-magnetic metals, plain r²SCAN missed 22 measured heats of solution by 0.13 eV on average and up to 0.5, 32 changes of volume by 0.6 Å³ and up to 3.8, with transition metals' the worst, and 18 bindings with a vacancy by 0.07 eV and up to 0.2, and all three heats at saturation were 0.3 to 0.7 eV too high; no compound was checked."}, "notes": ["One atom of Si took the place of one of Ta or Ti or N in a supercell of 72 atoms that repeats every 9.6 Å, and the atoms were relaxed in the fixed cell. Each of four unlike sites was calculated.", "No site between the atoms was calculated. Each relaxation kept its starting symmetry, so a lower form with less would have been missed. Zero-point motion and the entropy of vibrations are left out.", "An element's sites are numbered in the order in which the structure lists them.", "The values leave out spin–orbit coupling."], "values": {"replaces": "Ta", "heat_of_solution_from_its_element_eV": 0.44, "chemical_potential_of_the_replaced_atom_for_that_heat_from_its_element_eV": -1.56, "heat_of_solution_at_saturation_eV": 1.64, "change_of_volume_Å3_per_solute_atom": -5.7}, "structure": {"cell": {"a": 3.061, "c": 4.31}, "sites": [["Ti", "1a", 0, 0, 0], ["Ta", "1d", 0.5, 0.5, 0.5], ["N", "1b", 0, 0, 0.5], ["N", "1c", 0.5, 0.5, 0]], "relaxed_in": "r²SCAN", "starting_structure": "an ordered model of a disordered alloy, made by putting other elements into a structure from the Materials Project or the Crystallography Open Database and relaxing it with the learned potential PET-OMat"}, "ground_state": {"method": "r²SCAN", "program": "dft", "energy_above_hull_meV_per_atom": 154, "magnetic_order": "none"}, "notes_on_the_results": {"notes": ["Its heat of solution on Ta is 0.44 eV, counted from Si (space group Fd-3m). That is for the growth of the host that favours the solute most, with a chemical potential, counted from the element at 0 K, of −1.56 eV for Ta, in equilibrium with solid TiN from the Materials Project and solid TiTa₉N₁₂ from our own calculations. It would be 1.09 eV on Ti, 3.67 eV on N2 and 4.03 eV on N1, in the growth that favours each. So those differences aren't site preferences. In a growth in which the host is poorest in Ta, the Si prefers the site of Ta to that of Ti by 0.65 eV. In a growth in which the host is poorest in Ti, the Si prefers the site of Ta to that of Ti by 0.65 eV. In a growth in which the host is poorest in N, the Si prefers the site of Ta to that of Ti by 0.65 eV. At saturation the heat on Ta is 1.64 eV, with chemical potentials, counted from the elements at 0 K, of −0.44 eV for Si and −0.80 eV for Ta, in equilibrium with solid TiN from the Materials Project, solid Si₃N₄ from the Materials Project and solid Ta₅Si₃ from the Materials Project. The higher that is, the less dissolves. The host lies 154 meV per atom above its competing phases, which set the chemical potentials. Its own atoms' are on average that much higher, and one element's may be several times that, which would shift the heats.", "Relaxing moves the nearest atoms: 6 N by 0.15 to 0.31 Å inwards. By the cell's stress and the host's bulk modulus, each atom of Si would shrink the crystal by 5.7 Å³, or 56% of a mean atom's volume. For the fixed cell's strain, 0.03 eV has been taken off its energy there. No moment was put on the solute."]}, "run_times": {"this_property": ["Choice of a supercell: 3 s on 16 vCPUs (AMD EPYC).", "r²SCAN single point, 15 runs: from 15 s (4 atoms, 3,888 k-points) to 4.2 min (72 atoms, 6×6×6 k-mesh) on 16 vCPUs, summing to 30 min.", "r²SCAN relaxation in a fixed cell, 8 runs (72 atoms, 3×3×3 k-mesh): from 48 s (7 steps) to 2.4 min (15 steps) on 16 vCPUs (AMD EPYC), summing to 11 min.", "Together these used 11 vCPU-hours.", "Its runs, timed or not, include those on the perfect crystal, but not any shared ones behind its elements' energies and its competing phases."]}}